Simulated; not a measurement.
{"formula": "SrCrOsO6", "space_group": "P312", "property": "magnetic ground state among collinear orders", "method": {"name": "r²SCAN", "program": "dft", "known_error": "On insulators without a U in our tests, it told rightly whether a magnet has a net moment or is an antiferromagnet in 124 of 135, missed measured ordered moments by 0.4 μB on average, and gave an order to 9 of 22 that really have none. Its competing phases and elements may have used any of our builds. Put on one zero, their energies agreed within 0.13 meV per atom in nine of ten, but about one magnetic run in fifty ended in another state."}, "notes": ["The moments are spins alone, and a site's is that within a sphere whose radius is about 0.4 of its atom's shortest bond. That holds only a third to three quarters of a 4d or 5d ion's spin.", "The values with spin–orbit coupling rest on a further run, with no atom moved and the spins started along c. All the others leave it out.", "The ground state's two gaps alone don't show whether spin–orbit coupling has inverted the bands.", "With spin–orbit coupling a gap in r²SCAN is usually too narrow, unless the bands are inverted, so it needn't be nearer the real one than the gap without.", "The magnetic orders were compared without spin–orbit coupling, which is strong on Os, and can change which is lowest."], "caution": "Some of these results are doubtful; see the notes after them.", "structure": {"cell": {"a": 5.126, "c": 5.294}, "sites": [["Sr", "1a", 0, 0, 0], ["Cr", "1d", "1/3", "2/3", 0.5], ["Os", "1f", "2/3", "1/3", 0.5], ["O", "6l", 0.3899, 0.0038, 0.701]], "relaxed_in": "r²SCAN", "starting_structure": "a calculated one from the Open Quantum Materials Database"}, "values": {"magnetic_order": "antiferromagnetic", "kind_of_order_is_decided_in_this_method": true, "net_moment_μB_per_formula_unit": 0.0, "site_moments_μB": {"Cr": [2.03, -2.03], "Os": [0.76, -0.76], "O": [0.04, -0.04]}, "with_spin_orbit": {"sizes_of_spin_moments_μB": {"Cr": 2.02, "Os": 0.72}}, "without_it_on_the_same_k_points": {"sizes_of_spin_moments_μB": {"Cr": 2.03, "Os": 0.76}}, "list_of_orders": [{"order": "the ground state's order (spins opposed in none of the Cr–Os pairs at 2.96 Å and all of the Cr–Cr pairs at 5.29 Å)", "energy_meV_per_magnetic_atom": -3.2}, {"order": "parallel spins", "energy_meV_per_magnetic_atom": 0}, {"order": "spins opposed in 1/3 of the Cr–Os pairs at 2.96 Å and all of the Cr–Cr pairs at 5.29 Å (0.6 μB on Os)", "energy_meV_per_magnetic_atom": 6.3}]}, "ground_state": {"method": "r²SCAN", "program": "dft", "energy_above_hull_meV_per_atom": 66}, "notes_on_the_results": {"notes": ["By their coarse meshes of k-points, the list's energies can be several meV off.", "Spins are parallel out to 5.13 Å, and opposed in all of the Cr–Cr pairs at 5.29 Å and in all of the Os–Os pairs at 5.29 Å. The spins form alternating (001) layers, 5.3 Å apart.", "This is the lowest state found from 14 collinear starts. The list's distances and energies, per Cr or Os atom, are from rougher runs with fewer k-points, on the structure relaxed from parallel spins. With the full k-points, and relaxed only where that promised a gain, this state lies 3.2 meV per Cr or Os atom below parallel spins. Relaxing this order promised next to no gain, so its structure is the one to which the parallel start relaxed. The list leaves out further states, from +9.8 up.", "Without a U, the gap in r²SCAN of a compound with moments on an open d shell can be several times too narrow."]}}